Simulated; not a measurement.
{"formula": "NaCu2SnF8", "space_group": "Cmmm", "property": "plasma frequency and Fermi velocity", "method": {"name": "r²SCAN+U (U = 3 eV on Cu)", "program": "The DFT code and BoltzTraP2 26.3.1", "known_error": "In our tests on 28 metals, its plasma frequencies missed the measured ones by 13% in the median and were mostly too high, most of all in the magnets Fe and FeSn, at 1.7 and 2.6 times the measured."}, "notes": ["BoltzTraP2 interpolated the bands from 565 irreducible k-points. The sums over the Fermi surface are at 300 K, without spin–orbit coupling. The plasma frequency is Drude's, unscreened. All electrons are taken to have one mean free path λ, which isn't calculated. Correlations that make electrons heavier are left out.", "These figures depend on the U, and this method can leave a real Mott insulator metallic.", "These are the figures of the magnetic order that is given, and can change much with that order.", "The remaining notes are on the crystal's structure and ground state.", "r²SCAN+U can choose the wrong magnetic order, or give one to a crystal that really has none."], "caution": "Some of these results are doubtful; see the notes after them.", "structure": {"cell": {"a": 6.753, "b": 7.211, "c": 6.533}, "sites": [["Na", "2a", 0, 0, 0], ["Cu", "4l", 0, 0.5, 0.2365], ["Sn", "2d", 0, 0, 0.5], ["F", "4g", 0.3162, 0, 0], ["F", "4h", 0.3015, 0, 0.5], ["F", "8n", 0, 0.1883, 0.284]], "relaxed_in": "r²SCAN+U (U = 3 eV on Cu)", "starting_structure": "a calculated one from the Alexandria database"}, "values": {"plasma_frequency_eV": 0.62, "rms_fermi_velocity_1e5_m_per_s": 0.82, "resistivity_times_mean_free_path_1e-16_ohm_m2": 113, "lowest_plasma_frequency_eV": 0.05, "highest_plasma_frequency_eV": 1.06, "resistivity_times_mean_free_path_along_best_axis_1e-16_ohm_m2": 39.7, "resistivity_times_mean_free_path_along_worst_axis_1e-16_ohm_m2": null, "spin_polarisation_of_current_percent": -100}, "ground_state": {"method": "r²SCAN+U", "program": "dft", "energy_above_hull_meV_per_atom": 86, "magnetic_order": "ferromagnetic", "kind_of_order_is_decided_in_this_method": false}, "notes_on_the_results": {"notes": ["The plasma frequency is 1.06 eV along c, 0.19 along a and 0.05 along b, with a root mean square of 0.62.", "The resistivity times λ is 39.7 × 10⁻¹⁶ Ω m² along c, 847 along a and 11000 along b, with a harmonic mean of 113. A product of over 999 isn't given as a value, since it is only rough, and the k-mesh's noise can make it far too low.", "The mean plasma frequency is 0.00 eV for the majority spin and 0.62 eV for the minority spin, which add in squares. In these sums the two spins have 0.00 and 0.29 states per eV and atom. With one relaxation time, the current's spin polarisation is 100%, in favour of the minority spin.", "A plasma frequency under 0.2 eV may be mostly the k-mesh's noise.", "Its free electrons move almost only along one direction. Such a metal often opens a gap by a Peierls distortion, which needs a larger cell or less symmetry than the relaxation allows.", "The remaining notes are on the crystal's structure and ground state.", "The lowest calculated mixture of competing phases rests on the fitted energy of Cu, with which that metal's compounds are usually off by 0.1 eV for each of its atoms, and seldom by over 0.3. Alloys and other metal-rich compounds of Cu are left out in r²SCAN+U, and one of them might lower the mixture.", "The magnetic order is undecided, since the lowest states are too close to rank with confidence.", "The ground state's Fermi level lies about 0.1 eV above a gap of about 1.5 eV, with 1 electron between them for every 12 atoms, and about 0.3 eV below a gap of about 0.6 eV, with 1 hole between them for every 12 atoms.", "The crystal comes out as a metal with its U, which suits insulators: a U favours moments, and an order of charges or orbitals that would open a gap can be missed."]}, "run_times": {"this_property": ["r²SCAN+U single point with band energies, 5 runs (12 atoms, 576 k-points, spin-polarised): from 18 s (bands at 93 k-points) to 63 s (bands at 320 k-points) on 16 vCPUs (Intel Xeon), summing to 3.1 min.", "BoltzTraP2, band interpolation and Boltzmann transport, 3 runs (12 atoms, 2 bands): from 4 s (93 irreducible k-points) to 6 s (565 irreducible k-points) on 4 vCPUs (Intel Xeon), summing to 14 s.", "Together these used 50 vCPU-minutes."]}}